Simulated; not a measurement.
{"formula": "AgZnPO4", "space_group": "P2_1/c", "property": "band gap", "method": {"name": "HSE06, without phonons or spin–orbit coupling, but for the values that name the coupling", "program": "dft", "known_error": "In our tests on 80 compounds of Cu or Ag, HSE06 missed the measured gap by 0.35 eV on average, and was usually too narrow."}, "notes": ["Coordinates of k are in the reciprocal axes of the conventional cell."], "caution": "The crystal's structure or ground state is in some doubt; see the notes after the results.", "structure": {"cell": {"a": 5.118, "b": 10.449, "c": 8.874, "beta": 124.1}, "sites": [["Ag", "4e", 0.1709, 0.1056, 0.4841], ["Zn", "4e", 0.343, 0.6579, 0.5263], ["P", "4e", 0.3856, 0.106, 0.2065], ["O", "4e", 0.0711, 0.122, 0.1905], ["O", "4e", 0.3506, 0.6711, 0.1156], ["O", "4e", 0.351, 0.1646, 0.0376], ["O", "4e", 0.4779, 0.537, 0.7238]], "relaxed_in": "r²SCAN", "starting_structure": "a measured one from the Crystallography Open Database"}, "values": {"band_gap_eV": 3.59, "gap_type": "indirect", "valence_top_at": "zone-boundary point k = (0.5, 0, 0)", "conduction_bottom_at": "Γ", "least_direct_gap_eV": 3.67, "least_direct_gap_at": "Γ", "band_gap_with_spin_orbit_eV": 3.56}, "ground_state": {"method": "r²SCAN", "program": "dft", "energy_above_hull_meV_per_atom": 0, "band_gap_eV": 2.26, "magnetic_order": "none"}, "notes_on_the_results": {"notes": ["The gap with spin–orbit coupling is HSE06's, less the 0.03 eV that the coupling takes from the gap in r²SCAN on this structure.", "The remaining notes are on the crystal's structure and ground state.", "Learned potentials relaxed some other structures of this formula and put them higher, and DFT didn't calculate them, so one may still be lower."]}, "run_times": {"this_property": ["HSE06 single point with band energies (28 atoms, 45 k-points, bands at 2 k-points): 3.1 min on 16 vCPUs (AMD EPYC).", "r²SCAN+SOC single point with band energies (28 atoms, 36 k-points, with a search for the band edges over many further k-points): 22 min on 16 vCPUs (AMD EPYC).", "Together these used 6.8 vCPU-hours.", "Of these, the runs added for a study of the band edges with spin–orbit coupling (methods run: r²SCAN+SOC) used 6.0 vCPU-hours.", "A calculation may also rest on runs that weren't added for it."]}}